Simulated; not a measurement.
{"formula": "Bi2PoO4Se", "space_group": "P4/mmm", "property": "effective masses", "method": {"name": "r²SCAN without spin–orbit coupling or phonons, as the bare bands' conductivity masses, averaged over each edge's carriers at 300 K", "program": "The DFT code and BoltzTraP2 26.3.1", "known_error": "Without spin–orbit coupling, masses in compounds of Tl, Pb, Bi, Po or At can be far off, and in our tests on two lead chalcogenides were about four times the measured ones or more."}, "notes": ["A carrier's mass is the harmonic mean over directions.", "The distance to the next band is the least at one k-point, among the states within 0.1 eV of the edge.", "Spin–orbit coupling on its heavy atoms can change the masses markedly.", "The remaining notes are on the crystal's structure and ground state.", "Nearly all the compounds of Po from which the hull is built are copies of like elements' compounds, so a missing competing phase is likelier than usual.", "The ground state's two gaps alone don't show whether spin–orbit coupling has inverted the bands.", "Without spin–orbit coupling, the gap in r²SCAN of a compound of Pb, Bi or Po can be far wider than the real one, as it is in PbTe and Bi₂Te₃.", "With spin–orbit coupling a gap in r²SCAN is usually too narrow, unless the bands are inverted, so it needn't be nearer the real one than the gap without."], "structure": {"cell": {"a": 3.877, "c": 8.879}, "sites": [["Bi", "2g", 0, 0, 0.2957], ["Po", "1c", 0.5, 0.5, 0], ["O", "4i", 0, 0.5, 0.1526], ["Se", "1d", 0.5, 0.5, 0.5]], "relaxed_in": "r²SCAN", "starting_structure": "a guess, made by putting other elements into another crystal's structure, with its cell estimated from like compounds, by learned potentials and a fit to DFT's volumes"}, "values": {"electron_mass_mₑ": 0.22, "electron_masses_by_direction_mₑ": {"in the ab plane": 0.17, "along c": 0.74}, "electron_density_of_states_mass_mₑ": 0.26, "effective_density_of_conduction_states_at_300_K_per_cm3": 3.3e+18, "conduction_bottom_at": "Γ", "distance_to_the_next_conduction_band_eV": 0.58, "hole_mass_mₑ": 0.69, "hole_masses_by_direction_mₑ": {"in the ab plane": 0.46, "along c": 18}, "hole_density_of_states_mass_mₑ": 2.7, "effective_density_of_valence_states_at_300_K_per_cm3": 1.1e+20, "valence_top_at": "R", "distance_to_the_next_valence_band_eV": 0.16}, "ground_state": {"method": "r²SCAN", "program": "dft", "energy_above_hull_meV_per_atom": 27, "magnetic_order": "none"}, "run_times": {"this_property": ["r²SCAN single point with band energies, 2 runs (8 atoms, 72 k-points): 18 s (bands at 50 k-points) and 43 s (bands at 205 k-points) on 4 vCPUs (Intel Xeon).", "r²SCAN single point with band energies, 4 runs (8 atoms, 72 k-points): from 10 s (bands at 255 k-points) to 20 s (bands at 320 k-points) on 16 vCPUs (Intel Xeon), summing to 56 s.", "BoltzTraP2, band interpolation and Boltzmann transport (8 atoms, 4 bands, 719 irreducible k-points): 28 s on 4 vCPUs (AMD EPYC).", "Together these used 21 vCPU-minutes."]}}